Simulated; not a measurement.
{"formula": "YMg11", "space_group": "I4_1/amd", "property": "orbital make-up of the electronic states", "method": {"name": "r²SCAN, with Löwdin's projections of the states", "program": "our DFT code", "known_error": "In our tests on 61 crystals, our DFT code and VASP agreed within 0.05 eV on a centre and 1 point on a share nine times in ten, but another choice of orbitals often changes a share by 10 to 60% of itself, and typically moves a centre by 0.1 eV, or by 0.3 for an early metal's d and 0.7 for a metal's p."}, "notes": ["Our DFT code projects the states on free atoms' orbitals, made orthogonal by Löwdin's method, and our own script averages over energy, so counts and shares are approximate.", "A shell's centre is the mean energy of the middle 80% of its filled states, over all its element's atoms, and its marks are the means around their 10% and 90% points. Its count includes its share of the bonds, so a formally empty shell has one too.", "Energies are from the Fermi level, and states are counted down to −17 eV. A shell may have gaps between its marks, so its centre is a mean and needn't be a level. Weight in a distant band can pull a mark far out, and the centre too.", "Densities of states are of both spins, and are converged to about 5%, except beside narrow peaks and in dips. Those at the Fermi level are averaged over about 0.1 eV, so beside a steep edge they take in its tail.", "The d shell of Y is wide enough to take in part of the neighbours' states, so its weight in the filled states and at the Fermi level can be too high."], "caution": "Some of these results are doubtful; see the notes after them.", "values": {"filled_shells": {"Y 4d": {"electrons_per_atom": 2.6, "centre_eV": -1.17, "lower_mark_eV": -3.2, "upper_mark_eV": -0.2}}, "states_at_the_fermi_level_per_eV_per_atom": 0.36, "mean_states_per_eV_per_atom_in_ranges_from_the_fermi_level": {"−1.5 to 0 eV": 0.45, "−0.3 to 0 eV": 0.35, "0 to 0.3 eV": 0.37, "0 to 1.5 eV": 0.5}, "shares_at_the_fermi_level_percent": {"Y 4d": 28, "the rest": 72}, "states_at_the_fermi_level_per_eV_per_atom_of_its_element": {"Y 4d": 1.22}}, "structure": {"origin_choice": 2, "cell": {"a": 12.13, "c": 7.776}, "sites": [["Y", "4a", 0, 0.75, 0.125], ["Mg", "4b", 0, 0.25, 0.375], ["Mg", "8d", 0, 0, 0.5], ["Mg", "32i", 0.1216, 0.0469, 0.1753]], "relaxed_in": "r²SCAN", "starting_structure": "a calculated one from the Alexandria database"}, "ground_state": {"method": "r²SCAN", "program": "our DFT code", "energy_above_hull_meV_per_atom": 52, "magnetic_order": "none"}, "notes_on_the_results": {"notes": ["Within 1.5 eV of the Fermi level the density of states, per eV and atom and averaged over about 0.1 eV, is highest (0.67) at +1.35 eV. Within 1.5 eV of the Fermi level it is lowest (0.34) at −0.05 eV.", "The rest of the states lies in shells that aren't named, such as most elements' outer s, or in no orbital, as between the atoms. At the Fermi level it is so large that the named shells are a poor description. Most metals' empty p shells aren't projected on, so their neighbours' counts and shares take in part of that weight."]}, "run_times": {"this_property": ["Our DFT code, r²SCAN single point with density of states (24 atoms, 6×6×6 k-mesh, 10×10×10 k-mesh for the density of states): 46 s on 16 vCPUs (AMD EPYC)."]}}